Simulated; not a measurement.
{"formula": "Mn3SnBr8", "space_group": "R-3m", "property": "Bader charges", "method": {"name": "r²SCAN+U+rVV10 (U = 1.7 eV on Mn), with Bader's analysis of the density", "program": "our DFT code", "known_error": "In our tests on over 100 crystals, our DFT code's and VASP's mean charges of an element differed by 0.01 e in the median, and by about 0.3 e at most, in perchlorates, where our DFT code's match a calculation with all the electrons."}, "notes": ["A Bader charge is not an oxidation state: in a salt it's usually smaller, and in an alloy it also counts how the atoms share the space.", "Our own script averages the atoms' charges, and gives any maximum of the density on a bond between two like atoms of a non-metal or metalloid to those atoms.", "The values leave out spin–orbit coupling.", "The remaining notes are on the crystal's structure and ground state.", "In our tests on five chlorides and bromides, the gap in r²SCAN with a U was up to 1.5 eV too narrow.", "r²SCAN+U+rVV10 can choose the wrong magnetic order, or give one to a crystal that really has none."], "values": {"mean_charges_e": {"Mn": 1.35, "Sn": 1.18, "Br": -0.66}, "mean_basin_volumes_Å3": {"Mn": 12.6, "Sn": 22.1, "Br": 35.4}}, "structure": {"cell": {"a": 7.987, "c": 18.785}, "sites": [["Mn", "9d", 0.5, 0, 0.5], ["Sn", "3b", 0, 0, 0.5], ["Br", "6c", 0, 0, 0.2466], ["Br", "18h", 0.154, 0.846, 0.0842]], "relaxed_in": "r²SCAN+U+rVV10 (U = 1.7 eV on Mn)", "starting_structure": "a calculated one from the Alexandria database"}, "ground_state": {"method": "r²SCAN+U+rVV10", "program": "our DFT code", "energy_above_hull_meV_per_atom": 33, "magnetic_order": "antiferromagnetic"}, "notes_on_the_results": {"notes": ["The remaining notes are on the crystal's structure and ground state.", "The crystal's relaxation began in space group C2/m with 12 atoms in the primitive cell, and ended within 0.03 Å of the higher symmetry of space group R-3m."]}, "run_times": {"this_property": ["Our DFT code, r²SCAN+U+rVV10 single point with Bader charges (24 atoms, 64 k-points, spin-polarised): 37 s on 16 vCPUs (Intel Xeon)."]}}